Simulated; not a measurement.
{"formula": "Cu2MgSiSe2S2", "space_group": "C2", "property": "Pockels effect", "method": {"name": "r²SCAN perturbation theory for χ⁽²⁾, the Raman tensors, the Born charges and the vibrations at Γ, in a clamped cell at 0 K and at low optical frequency", "program": "The DFT code, with our own scripts for combining those by Veithen, Gonze and Ghosez's formula", "known_error": "In our tests on ten bulk crystals with gaps over 1.5 eV in r²SCAN, a main entry was typically 16% from the measured one and 0.6 to 1.3 times it, but three or four times off against films of AlN and GaN, and other entries were rougher."}, "notes": ["r is in Voigt's notation, with x along a, y along b and z normal to both. Symmetry gives the entries that aren't listed, and all change sign in the inverted crystal.", "Each largest value is over all polarisations of the light and directions of the field. The field's sense, which isn't given, is the one that makes r positive, and its parts' signs follow that.", "A field E changes the refractive index n by −n³rE/2.", "Copper's filled 3d levels lie too high in r²SCAN, which often makes the gap far too narrow, so the electrons' response may be several times too large.", "The electrons' and the ions' parts are given for the six largest entries only.", "The remaining notes are on the crystal's structure and ground state.", "r²SCAN puts Cu's and Ag's filled d levels too high, so such a compound's gap is typically 0.6 to 1.1 eV too narrow, and can close."], "structure": {"cell": {"a": 11.84, "b": 5.529, "c": 5.541, "beta": 117.09}, "sites": [["Cu", "4c", 0.2504, 0, 0.2787], ["Mg", "2a", 0, 0.5118, 0], ["Si", "2b", 0, 0.9853, 0.5], ["Se", "4c", 0.1303, 0.2221, 0.8578], ["S", "4c", 0.1239, 0.7693, 0.3985]], "relaxed_in": "r²SCAN", "starting_structure": "a calculated one from the Open Quantum Materials Database"}, "values": {"largest_r_pm_per_V": 1.09, "largest_n3r_pm_per_V": 19.1, "largest_n3r_over_the_permittivity_along_the_field_pm_per_V": 2.18, "of_the_largest_r": {"light_polarised": "at θ = 48° from z and φ = 55° from x", "field": "at θ = 37° from z and φ = 96° from x", "electrons_part_pm_per_V": 0.56, "ions_part_pm_per_V": 0.54, "clamped_permittivity_along_the_field": 8.77, "vibrations_that_give_most": [{"frequency_cm-1": 193, "part_pm_per_V": 0.31, "kinetic_energy": "75% on Se and 21% on Cu"}, {"frequency_cm-1": 271, "part_pm_per_V": 0.3, "kinetic_energy": "43% on Mg, 36% on S and 16% on Se"}, {"frequency_cm-1": 181, "part_pm_per_V": 0.25, "kinetic_energy": "66% on Se and 29% on Cu"}]}, "r_pm_per_V": {"r63": -0.75, "r32": -0.69, "r52": -0.66, "r12": 0.65, "r43": -0.6, "r61": 0.36, "r22": -0.21, "r41": -0.15}, "electrons_parts_pm_per_V": {"r63": -0.33, "r32": -0.33, "r52": -0.33, "r12": 0.29, "r43": -0.35, "r61": 0.29}, "ions_parts_pm_per_V": {"r63": -0.41, "r32": -0.37, "r52": -0.33, "r12": 0.36, "r43": -0.25, "r61": 0.06}, "refractive_indices_for_light_polarised": {"at θ = 38° from z and φ = 180° from x": 2.53, "along b": 2.532, "at θ = 52° from z and φ = 0° from x": 2.642}}, "ground_state": {"method": "r²SCAN", "program": "dft", "energy_above_hull_meV_per_atom": 22, "magnetic_order": "none"}, "notes_on_the_results": {"notes": ["The electrons' response keeps r²SCAN's own gap, which is about 1.7 eV on its k-mesh, though a mesh can miss the band edges. The cell is clamped, as above its acoustic resonances, so the part that a piezoelectric strain adds is left out.", "The product n³r is largest for about the same light and field as r.", "The ratio of n³r to the clamped permittivity along the field is largest for about the same light and field as r."]}, "run_times": {"this_property": ["r²SCAN DFPT Raman tensors and χ⁽²⁾ with their ground state (8 atoms, 4×4×4 k-mesh, 7×7×7 k-mesh for the density and further k-points of its own for the field's response): 5.0 min on 16 vCPUs (AMD EPYC).", "r²SCAN DFPT Γ-point phonons, permittivity and Born charges with their ground state (8 atoms, 96 k-points, further k-points of its own for the field's response): 3.7 min on 4 vCPUs (Intel Xeon Platinum 8175M).", "Together these used 95 vCPU-minutes."]}}